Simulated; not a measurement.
{"fragment": "SiH3SiH2", "formula": "Si2H5", "covered_by": "CH3*, 6 in the cell, or 4.8 a nm²", "face": "tetragonal WSi₂(112)", "about": "Part of a network of reactions for the thermal atomic layer deposition of WSi2 on itself. The slab was cut from the crystal at rev-vdW-DF2's lattice (a = 3.226, c = 7.858 Å), and is 8.4 Å thick, with its lowest 57% of atoms held and Si outermost. In rev-vdW-DF2 it had the lowest surface energy of 19 endings of 9 low-index faces that aren't polar, each in its smallest cell, at chemical potentials midway between those of the film's equilibria with its two neighbouring solids. In rev-vdW-DF2's tests of this slab with Cl, CO and an adatom, a finer k-mesh than the energies' moved an energy of adsorption by up to 0.005 eV (0.3%), a wider cell (where the site was the same) by 0.04 eV (2.4%), and more held layers by 0.09 eV (5.5%), where the percentages are of those energies' mean size. Its outer atoms shift off their symmetric places, in patterns that lie within 0.02 eV a cell of one another. The film is taken to be this form of the crystal, though it may grow in another, or be amorphous.", "method": "Plane-wave PAW DFT in our DFT code. rev-vdW-DF2 made the structures and vibrations, from starts that learned potentials proposed, and r²SCAN+rVV10, optB88-vdW and RPBE are single points on those structures. optB88-vdW is close kin to rev-vdW-DF2, so their agreement shows little. RPBE has no dispersion, so it binds large fragments too weakly, to the slab and to each other. A star marks what is adsorbed. Energies are electronic, with no zero-point energy unless they say so. PET-MAD ran with D3 dispersion. The slab is W24Si60, with its lowest 48 atoms held, in a cell of 1.24 nm² by 25 Å, with a dipole correction. Its k-mesh is 2×2 shifted for structures and 3×3 for energies, which are extrapolated from a Gaussian smearing of 0.2 eV. Each energy had a search for lower electronic states. rev-vdW-DF2's also tested for a magnet, and the other methods have spin only where it found one. In a bond or a structure the slab's atoms are marked (s) and the layer's (l), and z is from the slab's highest atom under the layer alone. Atoms count as bonded within 1.22 times the sum of their covalent radii plus 0.1 Å, and hollows of different stacking aren't told apart. Wavenumbers are with the slab held still, so by the reduced mass the stretch of a bond to one of its atoms is too low, by up to about half where that atom is much the lighter. The layer is held still too, so the stretch of a heavy atom's bond to one of its light atoms can be several times too low. The layer's copies are spectators, and whatever the equation names is added to them. Every structure has that same count, which stay whole on the slab but are arranged anew, and its energy is taken against the layer alone, as its own search arranged it, which needn't be the lowest way. What is added can squeeze the spectators into the rest of a small cell, which can cost more than on a wide face at this coverage. Only a metal atom that is added, bare or in a complex, may bond to spectators, and not if one of its ligands is their like. Any other bond to one counts as another species, and so as another step. Whether such a layer would form, or last at a process's temperature, isn't tested here.", "the_layer_alone_in_rev-vdW-DF2": {"copies_by_their_bonds": {"C to 1 Si": 6}}, "known_errors": ["Against 9 binding energies of H, O and small molecules on Ru, Rh and Ir, derived from measurements, the mean absolute error was 0.33 eV (29% of the mean size) in rev-vdW-DF2, 0.49 (43%) in r²SCAN+rVV10, 0.33 (29%) in optB88-vdW and 0.29 (25%) in RPBE. In rev-vdW-DF2, all of them were too strong. RPBE's error is mostly that of NH₃ and two alkanes, which it binds too weakly or not at all. In rev-vdW-DF2, 7 differences between them of over 0.2 eV (0.61 on average) were 25% off, and 100% had the right sign. So rev-vdW-DF2 missed our pass mark (0.2 eV and 25%, with differences under 50% off and 85% right in sign). Trends between faces are barely tested. No measured case had a halogen, a precursor or a large ligand, or was on Mo or a compound.", "That check is of clean faces. Among spectators only two values were checked, water's binding among O on Ru and CO's barrier to burning among O on Rh (with 0.44 of a layer, against the measured 0.5), and the mean absolute error was 0.18 eV (20% of the mean size) in rev-vdW-DF2, 0.33 (37%) in r²SCAN+rVV10, 0.18 (21%) in optB88-vdW and 0.27 (30%) in RPBE. These are too few for a pass.", "A lower arrangement may exist. A fragment that is no step's reactant has seldom had such a start.", "Of 161 random states and tops on covered faces, a search twice as long from another seed found one lower by over 0.1 eV for 29 (18%), by 1.12 eV at most, and only a higher one for 25. It found one for 1 of the 2 that had none.", "In 14 random cases with no spin in the narrower cells, VASP's r²SCAN+rVV10 gave the saddles' heights over their two ends within 0.008 eV of this program's on average (1.0% of their mean size), and 0.04 eV at worst."], "search": "The learned potential PET-MAD relaxed 68 starts, and then 32 changes to the lowest. Some were set aside, as a spectator rose out of contact with the slab (12 starts); it broke up (2 starts). Another learned potential relaxed the lowest again. DFT relaxed 5 of the proposed structures.", "reaction": "2 SiH4(g) → SiH3SiH2* + 1.5 H2(g)", "its_energy_eV": {"covered": {"rev-vdW-DF2": 0.35, "r²SCAN+rVV10": 0.35, "optB88-vdW": 0.38, "RPBE": 1.58, "range": "1.23 eV, 185% of their mean size (0.03 eV without RPBE)", "signs": "agree"}, "clean": {"rev-vdW-DF2": -0.96, "r²SCAN+rVV10": -1.01, "optB88-vdW": -0.98, "RPBE": -0.41}}, "rise_from_the_clean_face_eV": {"rev-vdW-DF2": 1.31, "r²SCAN+rVV10": 1.36, "optB88-vdW": 1.35, "RPBE": 1.99, "range": "0.68 eV, 45% of their mean size (0.05 eV without RPBE)", "signs": "agree"}, "in_rev-vdW-DF2": {"bonded": "Si to 1 Si and 1 W; H to 1 Si", "bonded_on_the_clean_face": "Si to 1 Si", "bonds_to_the_slab_Å": {"Si1–W(s)": [2.53], "Si1–Si(s)": [2.56], "H2–Si(s)": [1.68]}, "own_bonds_Å": {"Si1–H2": 1.7, "Si1–H3": 1.52, "Si1–Si4": 2.36, "Si4–H5": 1.5, "Si4–H6": 1.5, "Si4–H7": 1.49}, "bader_charge_e": -0.38, "bader_charges_e": {"Si1": 0.95, "H2": -0.7, "H3": -0.64, "Si4": 1.94, "H5": -0.65, "H6": -0.64, "H7": -0.65}, "work_function_eV": {"the_layer_alone": 4.12, "with_it": 4.2}, "wavenumbers_cm-1": "68 98 112 171 221 243 439 471 485 509 719 737 838 910 916 1168 1385 2009 2132 2141 2186", "to_the_nearest_spectators_Å": ["H7–H(l) 2.18", "H6–H(l) 2.74", "Si1–C(l) 3.09"], "structure_Å": "Si1 0.00 0.00 1.29; H2 1.32 1.05 1.48; H3 0.76 -1.09 2.02; Si4 -1.14 1.20 2.98; H5 -1.34 0.33 4.18; H6 -0.31 2.38 3.39; H7 -2.47 1.70 2.52; W(s) -0.34 -0.17 -1.21; Si(s) 1.74 1.22 -0.14; H(l) -4.48 0.89 2.30; H(l) 1.53 3.77 1.90; C(l) -2.26 -2.01 1.91"}, "run_times": ["a search for a fragment's layers with the learned potential PET-MAD (156 atoms): 7,983 s on 16 vCPUs (AMD EPYC).", "anneals by molecular dynamics, and relaxations with a learned potential, and not DFT (108 atoms): 103 s on one shared H100.", "relaxations with a learned potential, and not DFT, 2 runs (108 to 115 atoms): 1 to 2 s each on one shared H100.", "rev-vdW-DF2 relaxation of a slab in our DFT code, 7 runs (108 to 115 atoms): 58 to 330 s each on 16 vCPUs (AMD EPYC).", "rev-vdW-DF2 single point on a slab in our DFT code, with a search for lower electronic states, 4 runs (108 to 115 atoms): 27 to 310 s each on 16 vCPUs (AMD EPYC).", "a search for a fragment's poses with the learned potential PET-MAD (91 atoms): 154 s on 16 vCPUs (AMD EPYC).", "a search for a fragment's poses among spectators with the learned potential PET-MAD (115 atoms): 594 s on 16 vCPUs (AMD EPYC).", "r²SCAN+rVV10 single point on a slab in our DFT code, with a search for lower electronic states, 2 runs (108 to 115 atoms): 169 to 354 s each on 16 vCPUs (AMD EPYC, Intel Xeon).", "optB88-vdW single point on a slab in our DFT code, with a search for lower electronic states, 2 runs (108 to 115 atoms): 45 to 63 s each on 16 vCPUs (AMD EPYC).", "RPBE single point on a slab in our DFT code, with a search for lower electronic states, 2 runs (108 to 115 atoms): 32 to 45 s each on 16 vCPUs (AMD EPYC).", "rev-vdW-DF2 force constants of an adsorbate by finite differences in our DFT code, 2 runs (115 atoms): 241 to 311 s each on 16 vCPUs (AMD EPYC)."]}